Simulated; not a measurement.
{"formula": "Rb3NaPb4", "space_group": "Cmcm", "property": "effective masses", "method": {"name": "r²SCAN without spin–orbit coupling or phonons, as the bare bands' conductivity masses, averaged over each edge's carriers at 300 K", "program": "The DFT code and BoltzTraP2 26.3.1", "known_error": "In our tests against HSE06 with spin–orbit coupling, r²SCAN's mean masses were 8% off for the electrons of 12 semiconductors and 13% off for the holes of nine, which were mostly too light."}, "notes": ["A carrier's mass is the harmonic mean over directions.", "The distance to the next band is the least at one k-point, among the states within 0.1 eV of the edge.", "Spin–orbit coupling on its heavy atoms can change the masses markedly.", "Values are capped at 50 mₑ. A heavier mass is only rough, and the interpolation's noise can make it far too light.", "Coordinates of k are in the reciprocal axes of the conventional cell.", "The remaining notes are on the crystal's structure and ground state.", "Without spin–orbit coupling, the gap in r²SCAN of a compound of Pb, Bi or Po can be far wider than the real one, as it is in PbTe and Bi₂Te₃."], "structure": {"cell": {"a": 7.175, "b": 17.062, "c": 10.951}, "sites": [["Rb", "4c", 0, 0.2373, 0.25], ["Rb", "8f", 0, 0.389, 0.552], ["Na", "4a", 0, 0, 0], ["Pb", "8f", 0, 0.1761, 0.6105], ["Pb", "8g", 0.2279, 0.9508, 0.25]], "relaxed_in": "r²SCAN", "starting_structure": "a calculated one, made by putting other elements into a structure from the Materials Project or the Crystallography Open Database and relaxing it with the learned potential PET-OMat"}, "values": {"electron_mass_mₑ": 0.29, "electron_masses_by_direction_mₑ": {"along a": 0.26, "along b": 0.29, "along c": 0.36}, "electron_density_of_states_mass_mₑ": 0.45, "effective_density_of_conduction_states_at_300_K_per_cm3": 7.6e+18, "conduction_bottom_at": "near k = (0, 1, 0.42)", "distance_to_the_next_conduction_band_eV": 0.0, "hole_mass_mₑ": 0.25, "hole_masses_by_direction_mₑ": {"along a": 0.089, "along c": 1.5, "along b": "over 50"}, "hole_density_of_states_mass_mₑ": 1.5, "effective_density_of_valence_states_at_300_K_per_cm3": 4.5e+19, "valence_top_at": "near k = (0.49, 0, 0)", "distance_to_the_next_valence_band_eV": 0.01}, "ground_state": {"method": "r²SCAN", "program": "dft", "energy_above_hull_meV_per_atom": 0, "magnetic_order": "none"}, "notes_on_the_results": {"notes": ["Holes, whose edge lies at a point near k = (0.49, 0, 0): 0.089 mₑ along a, 1.51 along c and 51 along b, with a harmonic mean of 0.25. Their density-of-states mass, with all bands and valleys, is 1.48 mₑ. At the edge's own wavevector, the next band lies 0.04 eV lower. Among the states within 0.1 eV of the edge, that vertical distance falls to about 0.01 eV.", "The interpolation failed our checks on a uniform k-mesh of 80 points, so these masses are from one of 240, with any finer points near the band edges."]}, "run_times": {"this_property": ["r²SCAN single point with band energies, 12 runs (16 atoms, 45 k-points): from 18 s (bands at 23 k-points) to 1.8 min (bands at 320 k-points) on 16 vCPUs, summing to 11 min.", "r²SCAN single point with band energies, 2 runs (16 atoms, 45 k-points): 23 s (bands at 1 k-point) and 24 s (bands at 2 k-points) on 4 vCPUs (Intel Xeon).", "BoltzTraP2, band interpolation and Boltzmann transport (16 atoms, 5 bands, 626 irreducible k-points): 8 s on 4 vCPUs (AMD EPYC).", "BoltzTraP2, band interpolation and Boltzmann transport (16 atoms, 5 bands, 1,808 irreducible k-points): 33 s on 32 vCPUs (AMD EPYC).", "Together these used 3.3 vCPU-hours."]}}